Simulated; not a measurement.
{"series": "the step X–H → H in one of that atom's back bonds, in a cell of charge −1 (X is the site's own atom), at the dangling bonds in a stack of HfO₂ on Si(001)", "what_changes": "the site", "about": "These values are gathered from the members' own records, and the series may have further members that aren't given here. A pair of members is compared in the methods that have both. The methods disagree on it if two put it in opposite orders, each by more than any stated margin, and it's otherwise too close to tell if one is within that margin. Signs are counted likewise. A percentage is null where the mean size is within the margin. Agreement between methods doesn't show that they're right.", "quantities": [{"quantity": "the barrier from the start, in eV", "methods_and_checks": ["Plane-wave PAW DFT, with waves that fade out about a cutoff of 510 eV and end at 561, the one k-point (¼, ¼, ¼) and 0.01 eV of Gaussian smearing. A learned potential proposed each route, and r²SCAN and HSE06 each relaxed its ends and its elastic band, unless a member's note says otherwise. The other hybrids are single points on HSE06's path, and the other functionals on r²SCAN's. Each member has its own lowest route, so the partner atoms can differ, as well as what the series changes. A route has a start and an end. Each is this route's own local minimum, with the reactants or the products side by side, and their lowest form can lie well under it. Against 10 measured activation energies of H₂'s reaction with dangling bonds and of the H's loss, with zero-point terms, HSE06 was 0.35 eV off on average (16% of their size). That missed our marks, but beat predicting no change between like cases. The others' mean misses were: HISS 0.36 eV (17%), r²SCAN 0.39 eV (18%). At the Si and Ge of a channel, its barriers counted from H₂ in the gas were on average 0.33 eV too low (21%), and its energies to free an H atom 0.48 eV too high (18%). Some of the measured barriers count from H₂ dissolved in the oxide, which could move that first error by 0.1 eV (6%) either way. Those are all in Si, SiGe, SiC or SiO₂, and no other material's, passivant's or step's energy was checked. For HfO₂ on Si(001), the HSE06 barrier for holes from Si into amorphous HfO₂, as a mean over its interfaces, is 0.20 eV (8%) under the median of 6 laboratories' measurements, which span 0.6 eV. For HfO₂ on Si(001), the HSE06 barrier for electrons from the valence edge of Si into amorphous HfO₂, as a mean over its interfaces, is 0.07 eV (2%) under one laboratory's measurement. "], "members": [{"member": "a dangling bond on Si, backed by three Si, at H111, 0.6 Å into the Si from interface 1, the upper (001) face of Si under HfO₂", "note": "The hybrids' values are single points on r²SCAN's path. In HSE06, HISS and r²SCAN throughout the step a carrier stays in the stack's own bands, or on atoms further from the site, so the reacting atoms have another charge than the cell's, and the energies have no correction.", "HSE06": 1.51, "HISS": 1.65, "r²SCAN": 1.42}, {"member": "a dangling bond on Si, backed by three Si, at H124, 0.7 Å into the Si from interface 2, the lower (001) face of Si under HfO₂", "note": "The hybrids' values are single points on r²SCAN's path. In HSE06, HISS and r²SCAN throughout the step a carrier stays in the stack's own bands, or on atoms further from the site, so the reacting atoms have another charge than the cell's, and the energies have no correction.", "HSE06": 1.5, "HISS": 1.64, "r²SCAN": 1.42}, {"member": "a dangling bond on Si, backed by two Si and one O, at H113, 0.4 Å into the Si from interface 1, the upper (001) face of Si under HfO₂", "note": "The hybrids' values are single points on r²SCAN's path. In HSE06, HISS and r²SCAN throughout the step a carrier stays in the stack's own bands, or on atoms further from the site, so the reacting atoms have another charge than the cell's, and the energies have no correction.", "HSE06": 1.96, "HISS": 2.16, "r²SCAN": 1.85}, {"member": "a dangling bond on Si, backed by two Si and one O, at H122, 0.6 Å into the Si from interface 2, the lower (001) face of Si under HfO₂", "note": "The hybrids' values are single points on r²SCAN's path. In HSE06, HISS and r²SCAN throughout the step a carrier stays in the stack's own bands, or on atoms further from the site, so the reacting atoms have another charge than the cell's, and the energies have no correction.", "HSE06": 2.1, "HISS": 2.29, "r²SCAN": 2.01}], "agreement": {"margin": 0.05, "all methods": {"on_each_member's_sign": {"agree": 4, "disagree": 0}, "on_each_pair's_order": {"agree": 5, "disagree": 0, "too_close_to_tell": 1}}, "HISS against HSE06": {"on_each_member's_sign": {"agree": 4, "disagree": 0}, "on_each_pair's_order": {"agree": 5, "disagree": 0, "too_close_to_tell": 1}, "mean_difference": 0.167, "mean_absolute_difference_as_percent_of_the_mean_size": 9.5, "mean_absolute_difference_in_changes_between_members_as_percent_of_their_mean_size": 10.2}, "r²SCAN against HSE06": {"on_each_member's_sign": {"agree": 4, "disagree": 0}, "on_each_pair's_order": {"agree": 5, "disagree": 0, "too_close_to_tell": 1}, "mean_difference": -0.0925, "mean_absolute_difference_as_percent_of_the_mean_size": 5.2, "mean_absolute_difference_in_changes_between_members_as_percent_of_their_mean_size": 4.0}}}, {"quantity": "the reverse barrier, in eV", "methods_and_checks": ["Plane-wave PAW DFT, with waves that fade out about a cutoff of 510 eV and end at 561, the one k-point (¼, ¼, ¼) and 0.01 eV of Gaussian smearing. A learned potential proposed each route, and r²SCAN and HSE06 each relaxed its ends and its elastic band, unless a member's note says otherwise. The other hybrids are single points on HSE06's path, and the other functionals on r²SCAN's. Each member has its own lowest route, so the partner atoms can differ, as well as what the series changes. A route has a start and an end. Each is this route's own local minimum, with the reactants or the products side by side, and their lowest form can lie well under it. Against 10 measured activation energies of H₂'s reaction with dangling bonds and of the H's loss, with zero-point terms, HSE06 was 0.35 eV off on average (16% of their size). That missed our marks, but beat predicting no change between like cases. The others' mean misses were: HISS 0.36 eV (17%), r²SCAN 0.39 eV (18%). At the Si and Ge of a channel, its barriers counted from H₂ in the gas were on average 0.33 eV too low (21%), and its energies to free an H atom 0.48 eV too high (18%). Some of the measured barriers count from H₂ dissolved in the oxide, which could move that first error by 0.1 eV (6%) either way. Those are all in Si, SiGe, SiC or SiO₂, and no other material's, passivant's or step's energy was checked. For HfO₂ on Si(001), the HSE06 barrier for holes from Si into amorphous HfO₂, as a mean over its interfaces, is 0.20 eV (8%) under the median of 6 laboratories' measurements, which span 0.6 eV. For HfO₂ on Si(001), the HSE06 barrier for electrons from the valence edge of Si into amorphous HfO₂, as a mean over its interfaces, is 0.07 eV (2%) under one laboratory's measurement. "], "members": [{"member": "a dangling bond on Si, backed by three Si, at H111, 0.6 Å into the Si from interface 1, the upper (001) face of Si under HfO₂", "note": "The hybrids' values are single points on r²SCAN's path. In HSE06, HISS and r²SCAN throughout the step a carrier stays in the stack's own bands, or on atoms further from the site, so the reacting atoms have another charge than the cell's, and the energies have no correction.", "HSE06": 0.11, "HISS": 0.15, "r²SCAN": 0.1}, {"member": "a dangling bond on Si, backed by three Si, at H124, 0.7 Å into the Si from interface 2, the lower (001) face of Si under HfO₂", "note": "The hybrids' values are single points on r²SCAN's path. In HSE06, HISS and r²SCAN throughout the step a carrier stays in the stack's own bands, or on atoms further from the site, so the reacting atoms have another charge than the cell's, and the energies have no correction.", "HSE06": 0.58, "HISS": 0.67, "r²SCAN": 0.55}, {"member": "a dangling bond on Si, backed by two Si and one O, at H113, 0.4 Å into the Si from interface 1, the upper (001) face of Si under HfO₂", "note": "The hybrids' values are single points on r²SCAN's path. In HSE06, HISS and r²SCAN throughout the step a carrier stays in the stack's own bands, or on atoms further from the site, so the reacting atoms have another charge than the cell's, and the energies have no correction.", "HSE06": 0.07, "HISS": 0.12, "r²SCAN": 0.05}, {"member": "a dangling bond on Si, backed by two Si and one O, at H122, 0.6 Å into the Si from interface 2, the lower (001) face of Si under HfO₂", "note": "The hybrids' values are single points on r²SCAN's path. In HSE06, HISS and r²SCAN throughout the step a carrier stays in the stack's own bands, or on atoms further from the site, so the reacting atoms have another charge than the cell's, and the energies have no correction.", "HSE06": 0.11, "HISS": 0.17, "r²SCAN": 0.08}], "agreement": {"margin": 0.05, "all methods": {"on_each_member's_sign": {"agree": 3, "disagree": 0, "too_close_to_tell": 1}, "on_each_pair's_order": {"agree": 3, "disagree": 0, "too_close_to_tell": 3}}, "HISS against HSE06": {"on_each_member's_sign": {"agree": 4, "disagree": 0}, "on_each_pair's_order": {"agree": 3, "disagree": 0, "too_close_to_tell": 3}, "mean_difference": 0.06, "mean_absolute_difference_as_percent_of_the_mean_size": 27.6, "mean_absolute_difference_in_changes_between_members_as_percent_of_their_mean_size": 10.5}, "r²SCAN against HSE06": {"on_each_member's_sign": {"agree": 3, "disagree": 0, "too_close_to_tell": 1}, "on_each_pair's_order": {"agree": 3, "disagree": 0, "too_close_to_tell": 3}, "mean_difference": -0.0225, "mean_absolute_difference_as_percent_of_the_mean_size": 10.3, "mean_absolute_difference_in_changes_between_members_as_percent_of_their_mean_size": 4.6}}}, {"quantity": "the reaction energy, in eV", "methods_and_checks": ["Plane-wave PAW DFT, with waves that fade out about a cutoff of 510 eV and end at 561, the one k-point (¼, ¼, ¼) and 0.01 eV of Gaussian smearing. A learned potential proposed each route, and r²SCAN and HSE06 each relaxed its ends and its elastic band, unless a member's note says otherwise. The other hybrids are single points on HSE06's path, and the other functionals on r²SCAN's. Each member has its own lowest route, so the partner atoms can differ, as well as what the series changes. A route has a start and an end. Each is this route's own local minimum, with the reactants or the products side by side, and their lowest form can lie well under it. Against 10 measured activation energies of H₂'s reaction with dangling bonds and of the H's loss, with zero-point terms, HSE06 was 0.35 eV off on average (16% of their size). That missed our marks, but beat predicting no change between like cases. The others' mean misses were: HISS 0.36 eV (17%), r²SCAN 0.39 eV (18%). At the Si and Ge of a channel, its barriers counted from H₂ in the gas were on average 0.33 eV too low (21%), and its energies to free an H atom 0.48 eV too high (18%). Some of the measured barriers count from H₂ dissolved in the oxide, which could move that first error by 0.1 eV (6%) either way. Those are all in Si, SiGe, SiC or SiO₂, and no other material's, passivant's or step's energy was checked. For HfO₂ on Si(001), the HSE06 barrier for holes from Si into amorphous HfO₂, as a mean over its interfaces, is 0.20 eV (8%) under the median of 6 laboratories' measurements, which span 0.6 eV. For HfO₂ on Si(001), the HSE06 barrier for electrons from the valence edge of Si into amorphous HfO₂, as a mean over its interfaces, is 0.07 eV (2%) under one laboratory's measurement. "], "members": [{"member": "a dangling bond on Si, backed by three Si, at H111, 0.6 Å into the Si from interface 1, the upper (001) face of Si under HfO₂", "note": "The hybrids' values are single points on r²SCAN's path. In HSE06, HISS and r²SCAN throughout the step a carrier stays in the stack's own bands, or on atoms further from the site, so the reacting atoms have another charge than the cell's, and the energies have no correction.", "HSE06": 1.4, "HISS": 1.5, "r²SCAN": 1.33}, {"member": "a dangling bond on Si, backed by three Si, at H124, 0.7 Å into the Si from interface 2, the lower (001) face of Si under HfO₂", "note": "The hybrids' values are single points on r²SCAN's path. In HSE06, HISS and r²SCAN throughout the step a carrier stays in the stack's own bands, or on atoms further from the site, so the reacting atoms have another charge than the cell's, and the energies have no correction.", "HSE06": 0.92, "HISS": 0.98, "r²SCAN": 0.87}, {"member": "a dangling bond on Si, backed by two Si and one O, at H113, 0.4 Å into the Si from interface 1, the upper (001) face of Si under HfO₂", "note": "The hybrids' values are single points on r²SCAN's path. In HSE06, HISS and r²SCAN throughout the step a carrier stays in the stack's own bands, or on atoms further from the site, so the reacting atoms have another charge than the cell's, and the energies have no correction.", "HSE06": 1.88, "HISS": 2.04, "r²SCAN": 1.8}, {"member": "a dangling bond on Si, backed by two Si and one O, at H122, 0.6 Å into the Si from interface 2, the lower (001) face of Si under HfO₂", "note": "The hybrids' values are single points on r²SCAN's path. In HSE06, HISS and r²SCAN throughout the step a carrier stays in the stack's own bands, or on atoms further from the site, so the reacting atoms have another charge than the cell's, and the energies have no correction.", "HSE06": 1.98, "HISS": 2.13, "r²SCAN": 1.93}], "agreement": {"margin": 0.05, "all methods": {"on_each_member's_sign": {"agree": 4, "disagree": 0}, "on_each_pair's_order": {"agree": 6, "disagree": 0}}, "HISS against HSE06": {"on_each_member's_sign": {"agree": 4, "disagree": 0}, "on_each_pair's_order": {"agree": 6, "disagree": 0}, "mean_difference": 0.118, "mean_absolute_difference_as_percent_of_the_mean_size": 7.6, "mean_absolute_difference_in_changes_between_members_as_percent_of_their_mean_size": 9.6}, "r²SCAN against HSE06": {"on_each_member's_sign": {"agree": 4, "disagree": 0}, "on_each_pair's_order": {"agree": 6, "disagree": 0}, "mean_difference": -0.0625, "mean_absolute_difference_as_percent_of_the_mean_size": 4.0, "mean_absolute_difference_in_changes_between_members_as_percent_of_their_mean_size": 3.0}}}]}